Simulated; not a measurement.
{"series": "Quadrupole couplings: oxygen vacancies in amorphous Ga–Zn oxide (Ga:Zn = 5:1)", "what_changes": "the site", "about": "These values are gathered from the members' own records, and the series may have further members that aren't given here. A pair of members is compared in the methods that have both. The methods disagree on it if two put it in opposite orders, each by more than any stated margin, and it's otherwise too close to tell if one is within that margin. Signs are counted likewise. A percentage is null where the mean size is within the margin. Agreement between methods doesn't show that they're right.", "quantities": [{"quantity": "the size of ⁷¹Ga's C_Q at a metal with a share of the trapped electrons at charge 0, in MHz", "methods_and_checks": ["Plane-wave PAW DFT in VASP 6.6.1, with the potentials In_d, Ga_d_GW, Zn, O and H, at 450 eV, in a periodic amorphous cell of about 72 metal atoms, made self-consistent at the one k-point (¼, ¼, ¼). Each run begins with a rough one in PBEsol, which in a charged cell gives a BRMIX warning, as it starts from neutral atoms. Every run is a single point at a structure that r²SCAN relaxed in our DFT code, in a cell that a learned potential had quenched. A defect's structure is a minimum from a search about one site. It needn't be the lowest there, nor its charge the stable one. The cell has one defect for about 100 O, and a uniform background cancels any charge. Its O are matched to the perfect film's by the least movement, which also names any vacant site, and a distance from the defect is from the nearest of that site and its H. r²SCAN and LAK are meta-GGAs, and HSE06 is a screened hybrid. A quadrupole coupling, as NMR sees it, is C_Q = eQV_zz/h, where V_zz is the largest principal value in size of the electric field gradient at the nucleus, with the atoms at rest and no spin. η is that tensor's asymmetry, from 0 to 1, and near 1 the sign of C_Q means little. Q is 2.85783 for ²H, −25.58 for ¹⁷O, 772 for ¹¹⁵In, 107 for ⁷¹Ga and 122 for ⁶⁷Zn, in mb (Pyykkö, Mol. Phys. 116, 1328, 2018), the last good to 8%. The cores are frozen, so their polarisation is left out. The atoms described are any H, any hydroxyl's O, the nearest metal to any H on metal and, where electrons are trapped, the nearby metal or pair of metals whose spheres gain most s electrons in r²SCAN. Beside an H, those must also match the metals that hold the electrons in our DFT code. If that leaves no O or no metal, the most changed one is added, which is that within 4 Å whose 1s level the defect moves most, up or down. In, Ga and Zn count as bonded to O within 2.65, 2.35 and 2.5 Å, and to H within 2.45, 2.2 and 2.25, and H to O within 1.3. Against PySCF's r²SCAN with all electrons in 11 small molecules, the gradients at In, Ga and Zn were on average 10 to 12% too small with the usual potentials, and 2 to 4% with semicore ones, which free the next s and p shells. With either they were about 4% too small at O, and 3% too large at H. In four cells of amorphous InGaZnO₄, semicore potentials raised In's by 10%, Ga's by 9% and Zn's by 4%. No value here is corrected for that. In five defects' cells with the usual potentials, a cutoff of 600 eV or four k-points moved an element's in r²SCAN by under 1% on average. No larger cell was tried, and no second code has repeated a film. Against seven measured couplings of Zn, Ga and O in crystalline oxides and hydroxides, r²SCAN's median miss was 20%, which misses our bar of 15%, LAK's 20% and HSE06's 18%. r²SCAN's were 20 to 26% too small at three Ga, 43% at the one Zn, and up to 17% too large at three O. With semicore potentials, which we tried afterwards, its median miss was 18%. We found none at In or H, or in a film."], "members": [{"member": "cell 1, site 122, Ga 0 (3 O)", "LAK": 26.2, "HSE06": 26.0}, {"member": "cell 1, site 122, Ga 26 (3 O)", "r²SCAN": 11.4, "LAK": 12.1, "HSE06": 12.1}, {"member": "cell 1, site 136, Ga 34 (3 O)", "r²SCAN": 22.1, "LAK": 23.5}, {"member": "cell 1, site 136, Ga 8 (3 O)", "r²SCAN": 29.4, "LAK": 30.7, "HSE06": 30.5}, {"member": "cell 1, site 151, Ga 48 (3 O)", "r²SCAN": 21.6, "HSE06": 22.9}, {"member": "cell 1, site 154, Ga 50 (3 O)", "r²SCAN": 25.5, "LAK": 26.4, "HSE06": 26.4}, {"member": "cell 1, site 154, Ga 53 (3 O)", "LAK": 25.2, "HSE06": 25.4}, {"r²SCAN": 32.6, "LAK": 33.8, "HSE06": 33.9}, {"r²SCAN": 13.4, "LAK": 14.0, "HSE06": 14.0}, {"member": "cell 2, site 115, Ga 40 (3 O)", "r²SCAN": 27.7, "LAK": 29.2, "HSE06": 28.9}, {"member": "cell 2, site 115, Ga 48 (3 O)", "r²SCAN": 16.9, "LAK": 17.7, "HSE06": 17.8}, {"member": "cell 2, site 131, Ga 44 (4 O)", "r²SCAN": 19.5, "LAK": 20.2, "HSE06": 20.0}, {"member": "cell 2, site 131, Ga 50 (3 O)", "r²SCAN": 32.0, "LAK": 32.7, "HSE06": 32.8}, {"member": "cell 2, site 161, Ga 54 (4 O)", "r²SCAN": 19.0, "LAK": 19.5, "HSE06": 19.5}, {"member": "cell 2, site 161, Ga 55 (3 O)", "r²SCAN": 22.4, "LAK": 23.7, "HSE06": 23.5}, {"r²SCAN": 16.1, "LAK": 17.8, "HSE06": 17.3}, {"r²SCAN": 10.3, "LAK": 11.0, "HSE06": 10.8}, {"r²SCAN": 16.5, "LAK": 16.6, "HSE06": 16.9}, {"r²SCAN": 17.9, "LAK": 19.1, "HSE06": 19.0}, {"member": "cell 3, site 162, Ga 16 (3 O)", "r²SCAN": 29.6, "LAK": 31.1, "HSE06": 30.8}, {"member": "cell 3, site 92, Ga 40 (3 O)"}, {"member": "cell 4, site 130, Ga 3 (3 O)", "r²SCAN": 26.7, "LAK": 27.5, "HSE06": 27.6}, {"member": "cell 4, site 130, Ga 55 (4 O)", "r²SCAN": 17.4, "LAK": 18.7, "HSE06": 18.3}, {"note": "Its form leaves a lasting rearrangement of the film.", "r²SCAN": 27.6, "LAK": 28.4, "HSE06": 28.9}, {"note": "Its form leaves a lasting rearrangement of the film.", "r²SCAN": 26.4, "LAK": 27.1, "HSE06": 27.3}, {"member": "cell 4, site 165, Ga 28 (3 O)", "r²SCAN": 22.7, "HSE06": 23.3}, {"member": "cell 4, site 165, Ga 40 (3 O)", "r²SCAN": 37.0, "LAK": 38.1, "HSE06": 38.4}, {"member": "cell 4, site 169, Ga 46 (3 O)", "r²SCAN": 28.4, "LAK": 29.3, "HSE06": 29.6}, {"member": "cell 4, site 169, Ga 53 (3 O)", "r²SCAN": 26.6, "LAK": 27.7, "HSE06": 28.1}, {"member": "cell 5, site 133, Ga 4 (3 O)", "r²SCAN": 25.5, "LAK": 25.8, "HSE06": 26.3}, {"member": "cell 5, site 133, Ga 56 (3 O)", "r²SCAN": 26.1, "LAK": 27.6, "HSE06": 27.1}, {"r²SCAN": 11.1, "LAK": 11.9, "HSE06": 11.6}, {"r²SCAN": 35.4, "LAK": 37.0, "HSE06": 36.9}, {"member": "cell 5, site 72, Ga 39 (3 O)", "r²SCAN": 28.6, "LAK": 29.7, "HSE06": 30.3}, {"member": "cell 5, site 85, Ga 1 (4 O)", "note": "Its form leaves a lasting rearrangement of the film.", "r²SCAN": 19.1, "LAK": 20.6, "HSE06": 20.1}, {"member": "cell 5, site 85, Ga 29 (3 O)", "note": "Its form leaves a lasting rearrangement of the film.", "r²SCAN": 23.7, "HSE06": 24.5}, {"member": "cell 6, site 113, Ga 0 (3 O)", "note": "Its form leaves a lasting rearrangement of the film.", "r²SCAN": 27.0, "LAK": 28.4, "HSE06": 28.1}, {"member": "cell 6, site 113, Ga 54 (3 O)", "note": "Its form leaves a lasting rearrangement of the film.", "r²SCAN": 25.3, "LAK": 26.5, "HSE06": 26.3}, {"r²SCAN": 26.5, "LAK": 27.8, "HSE06": 27.7}, {"r²SCAN": 19.7, "LAK": 21.1, "HSE06": 20.7}, {"r²SCAN": 20.7, "LAK": 21.5, "HSE06": 21.5}, {"member": "cell 6, site 142, Ga 13 (3 O)", "note": "Its form leaves a lasting rearrangement of the film.", "r²SCAN": 26.7, "LAK": 27.5, "HSE06": 27.5}, {"member": "cell 6, site 142, Ga 15 (3 O)", "note": "Its form leaves a lasting rearrangement of the film.", "r²SCAN": 30.3, "LAK": 31.0, "HSE06": 31.2}, {"member": "cell 7, site 167, Ga 13 (3 O)", "r²SCAN": 22.3, "LAK": 23.8, "HSE06": 23.5}, {"member": "cell 7, site 167, Ga 58 (3 O)", "r²SCAN": 15.3, "LAK": 15.6, "HSE06": 15.9}, {"member": "cell 7, site 171, Ga 24 (3 O)", "r²SCAN": 20.4, "LAK": 19.9}, {"member": "cell 7, site 171, Ga 52 (3 O)", "r²SCAN": 15.9, "LAK": 16.7}, {"member": "cell 7, site 72, Ga 14 (3 O)", "r²SCAN": 18.8, "LAK": 20.4, "HSE06": 19.8}, {"member": "cell 7, site 72, Ga 28 (3 O)", "r²SCAN": 20.0, "LAK": 21.7, "HSE06": 21.1}, {"member": "cell 7, site 93, Ga 11 (3 O)", "r²SCAN": 16.9, "LAK": 18.4, "HSE06": 17.8}, {"member": "cell 7, site 93, Ga 8 (4 O)", "r²SCAN": 29.1, "LAK": 30.6, "HSE06": 30.3}, {"member": "cell 8, site 132, Ga 39 (3 O)", "r²SCAN": 16.3, "LAK": 17.8}, {"member": "cell 8, site 132, Ga 59 (4 O)", "r²SCAN": 19.9, "LAK": 20.2, "HSE06": 20.4}, {"member": "cell 8, site 133, Ga 37 (3 O)", "note": "Its form leaves a lasting rearrangement of the film.", "r²SCAN": 15.9, "HSE06": 16.5}, {"member": "cell 8, site 133, Ga 51 (3 O)", "note": "Its form leaves a lasting rearrangement of the film.", "r²SCAN": 18.8, "LAK": 20.3, "HSE06": 19.7}, {"member": "cell 8, site 146, Ga 24 (3 O)", "r²SCAN": 29.0, "LAK": 30.5, "HSE06": 30.1}, {"member": "cell 8, site 161, Ga 3 (3 O)", "r²SCAN": 19.5, "LAK": 20.7, "HSE06": 20.7}, {"member": "cell 8, site 161, Ga 38 (3 O)", "r²SCAN": 12.2, "LAK": 13.6, "HSE06": 13.1}]}, {"quantity": "the size of ⁷¹Ga's C_Q at the most changed metal within 4 Å at charge +2, in MHz", "methods_and_checks": ["Plane-wave PAW DFT in VASP 6.6.1, with the potentials In_d, Ga_d_GW, Zn, O and H, at 450 eV, in a periodic amorphous cell of about 72 metal atoms, made self-consistent at the one k-point (¼, ¼, ¼). Each run begins with a rough one in PBEsol, which in a charged cell gives a BRMIX warning, as it starts from neutral atoms. Every run is a single point at a structure that r²SCAN relaxed in our DFT code, in a cell that a learned potential had quenched. A defect's structure is a minimum from a search about one site. It needn't be the lowest there, nor its charge the stable one. The cell has one defect for about 100 O, and a uniform background cancels any charge. Its O are matched to the perfect film's by the least movement, which also names any vacant site, and a distance from the defect is from the nearest of that site and its H. r²SCAN and LAK are meta-GGAs, and HSE06 is a screened hybrid. A quadrupole coupling, as NMR sees it, is C_Q = eQV_zz/h, where V_zz is the largest principal value in size of the electric field gradient at the nucleus, with the atoms at rest and no spin. η is that tensor's asymmetry, from 0 to 1, and near 1 the sign of C_Q means little. Q is 2.85783 for ²H, −25.58 for ¹⁷O, 772 for ¹¹⁵In, 107 for ⁷¹Ga and 122 for ⁶⁷Zn, in mb (Pyykkö, Mol. Phys. 116, 1328, 2018), the last good to 8%. The cores are frozen, so their polarisation is left out. The atoms described are any H, any hydroxyl's O, the nearest metal to any H on metal and, where electrons are trapped, the nearby metal or pair of metals whose spheres gain most s electrons in r²SCAN. Beside an H, those must also match the metals that hold the electrons in our DFT code. If that leaves no O or no metal, the most changed one is added, which is that within 4 Å whose 1s level the defect moves most, up or down. In, Ga and Zn count as bonded to O within 2.65, 2.35 and 2.5 Å, and to H within 2.45, 2.2 and 2.25, and H to O within 1.3. Against PySCF's r²SCAN with all electrons in 11 small molecules, the gradients at In, Ga and Zn were on average 10 to 12% too small with the usual potentials, and 2 to 4% with semicore ones, which free the next s and p shells. With either they were about 4% too small at O, and 3% too large at H. In four cells of amorphous InGaZnO₄, semicore potentials raised In's by 10%, Ga's by 9% and Zn's by 4%. No value here is corrected for that. In five defects' cells with the usual potentials, a cutoff of 600 eV or four k-points moved an element's in r²SCAN by under 1% on average. No larger cell was tried, and no second code has repeated a film. Against seven measured couplings of Zn, Ga and O in crystalline oxides and hydroxides, r²SCAN's median miss was 20%, which misses our bar of 15%, LAK's 20% and HSE06's 18%. r²SCAN's were 20 to 26% too small at three Ga, 43% at the one Zn, and up to 17% too large at three O. With semicore potentials, which we tried afterwards, its median miss was 18%. We found none at In or H, or in a film."], "members": [{"member": "cell 1, site 122, Ga 26 (3 O)", "note": "Its form leaves a lasting rearrangement of the film.", "r²SCAN": 59.1, "LAK": 59.4, "HSE06": 61.6}, {"member": "cell 1, site 136, Ga 20 (5 O)", "note": "Its form lies over another that a wider search found at its site.", "r²SCAN": 24.4, "LAK": 24.5, "HSE06": 25.1}, {"member": "cell 1, site 151, Ga 25 (4 O)", "note": "Its form lies over another that a wider search found at its site.", "r²SCAN": 20.8, "LAK": 20.9, "HSE06": 21.5}, {"member": "cell 1, site 151, from a later search, Ga 29 (4 O)", "r²SCAN": 15.3, "LAK": 15.5, "HSE06": 15.9}, {"note": "Its form lies over another that a wider search found at its site.", "r²SCAN": 40.9, "LAK": 40.8, "HSE06": 42.5}, {"member": "cell 2, site 115, Ga 19 (5 O)", "r²SCAN": 21.5, "LAK": 21.5, "HSE06": 22.4}, {"member": "cell 2, site 131, Ga 50 (4 O)", "note": "Its form leaves a lasting rearrangement of the film.", "r²SCAN": 27.9, "LAK": 27.8, "HSE06": 28.5}, {"member": "cell 2, site 161, Ga 45 (4 O)", "note": "Its form leaves a lasting rearrangement of the film.", "r²SCAN": 30.2, "LAK": 30.3, "HSE06": 31.2}, {"note": "Its form lies over another that a wider search found at its site."}, {"member": "cell 3, site 162, Ga 52 (4 O)", "r²SCAN": 58.9, "LAK": 59.1, "HSE06": 60.7}, {"member": "cell 3, site 92, Ga 34 (4 O)", "note": "Its form leaves a lasting rearrangement of the film.", "r²SCAN": 35.2, "LAK": 35.1, "HSE06": 36.4}, {"member": "cell 4, site 130, Ga 55 (4 O)", "note": "Its form lies over another that a wider search found at its site.", "r²SCAN": 19.8, "LAK": 19.7, "HSE06": 20.3}, {"note": "Its form leaves a lasting rearrangement of the film. Its form lies over another that a wider search found at its site.", "r²SCAN": 25.1, "LAK": 24.9, "HSE06": 25.9}, {"member": "cell 4, site 169, Ga 59 (5 O)", "r²SCAN": 14.1, "LAK": 14.2, "HSE06": 14.6}, {"note": "Its form leaves a lasting rearrangement of the film. Its form lies over another that a wider search found at its site.", "r²SCAN": 18.9, "LAK": 19.1, "HSE06": 19.8}, {"member": "cell 5, site 72, Ga 17 (4 O)", "note": "Its form leaves a lasting rearrangement of the film.", "r²SCAN": 10.1, "LAK": 10.1, "HSE06": 10.5}, {"member": "cell 5, site 85, Ga 32 (5 O)", "note": "Its form leaves a lasting rearrangement of the film.", "r²SCAN": 29.2, "LAK": 29.5, "HSE06": 30.1}, {"member": "cell 6, site 113, Ga 6 (4 O)", "r²SCAN": 23.5}, {"note": "Its form leaves a lasting rearrangement of the film."}, {"member": "cell 6, site 142, Ga 7 (5 O)", "note": "Its form leaves a lasting rearrangement of the film.", "r²SCAN": 14.8, "LAK": 14.9, "HSE06": 15.5}, {"member": "cell 7, site 167, Ga 13 (4 O)", "r²SCAN": 31.0, "LAK": 31.0, "HSE06": 32.3}, {"member": "cell 7, site 72, Ga 14 (4 O)", "note": "Its form lies over another that a wider search found at its site.", "r²SCAN": 32.5, "LAK": 32.7, "HSE06": 33.5}, {"member": "cell 7, site 93, Ga 46 (4 O)", "note": "Its form leaves a lasting rearrangement of the film.", "r²SCAN": 10.5, "LAK": 10.5, "HSE06": 11.0}, {"member": "cell 8, site 132, Ga 39 (4 O)", "r²SCAN": 22.6, "LAK": 22.7, "HSE06": 23.3}, {"member": "cell 8, site 133, Ga 51 (4 O)", "note": "Its form lies over another that a wider search found at its site.", "r²SCAN": 27.5, "LAK": 27.4, "HSE06": 28.3}, {"member": "cell 8, site 146, Ga 24 (4 O)", "note": "Its form leaves a lasting rearrangement of the film.", "r²SCAN": 12.1, "LAK": 12.2, "HSE06": 12.5}]}, {"quantity": "the size of ¹⁷O's C_Q at the most changed O within 4 Å at charge +2, in MHz", "methods_and_checks": ["Plane-wave PAW DFT in VASP 6.6.1, with the potentials In_d, Ga_d_GW, Zn, O and H, at 450 eV, in a periodic amorphous cell of about 72 metal atoms, made self-consistent at the one k-point (¼, ¼, ¼). Each run begins with a rough one in PBEsol, which in a charged cell gives a BRMIX warning, as it starts from neutral atoms. Every run is a single point at a structure that r²SCAN relaxed in our DFT code, in a cell that a learned potential had quenched. A defect's structure is a minimum from a search about one site. It needn't be the lowest there, nor its charge the stable one. The cell has one defect for about 100 O, and a uniform background cancels any charge. Its O are matched to the perfect film's by the least movement, which also names any vacant site, and a distance from the defect is from the nearest of that site and its H. r²SCAN and LAK are meta-GGAs, and HSE06 is a screened hybrid. A quadrupole coupling, as NMR sees it, is C_Q = eQV_zz/h, where V_zz is the largest principal value in size of the electric field gradient at the nucleus, with the atoms at rest and no spin. η is that tensor's asymmetry, from 0 to 1, and near 1 the sign of C_Q means little. Q is 2.85783 for ²H, −25.58 for ¹⁷O, 772 for ¹¹⁵In, 107 for ⁷¹Ga and 122 for ⁶⁷Zn, in mb (Pyykkö, Mol. Phys. 116, 1328, 2018), the last good to 8%. The cores are frozen, so their polarisation is left out. The atoms described are any H, any hydroxyl's O, the nearest metal to any H on metal and, where electrons are trapped, the nearby metal or pair of metals whose spheres gain most s electrons in r²SCAN. Beside an H, those must also match the metals that hold the electrons in our DFT code. If that leaves no O or no metal, the most changed one is added, which is that within 4 Å whose 1s level the defect moves most, up or down. In, Ga and Zn count as bonded to O within 2.65, 2.35 and 2.5 Å, and to H within 2.45, 2.2 and 2.25, and H to O within 1.3. Against PySCF's r²SCAN with all electrons in 11 small molecules, the gradients at In, Ga and Zn were on average 10 to 12% too small with the usual potentials, and 2 to 4% with semicore ones, which free the next s and p shells. With either they were about 4% too small at O, and 3% too large at H. In four cells of amorphous InGaZnO₄, semicore potentials raised In's by 10%, Ga's by 9% and Zn's by 4%. No value here is corrected for that. In five defects' cells with the usual potentials, a cutoff of 600 eV or four k-points moved an element's in r²SCAN by under 1% on average. No larger cell was tried, and no second code has repeated a film. Against seven measured couplings of Zn, Ga and O in crystalline oxides and hydroxides, r²SCAN's median miss was 20%, which misses our bar of 15%, LAK's 20% and HSE06's 18%. r²SCAN's were 20 to 26% too small at three Ga, 43% at the one Zn, and up to 17% too large at three O. With semicore potentials, which we tried afterwards, its median miss was 18%. We found none at In or H, or in a film."], "members": [{"member": "cell 1, site 122, O 111 (Ga3)", "note": "Its form leaves a lasting rearrangement of the film.", "r²SCAN": 4.1, "LAK": 3.82, "HSE06": 4.27}, {"member": "cell 1, site 136, O 124 (Ga3Zn)", "note": "Its form lies over another that a wider search found at its site.", "r²SCAN": 3.42, "LAK": 3.23, "HSE06": 3.57}, {"note": "Its form lies over another that a wider search found at its site.", "r²SCAN": 6.36, "LAK": 6.0}, {"member": "cell 1, site 151, from a later search, O 112 (Ga3)", "r²SCAN": 7.43, "LAK": 7.04, "HSE06": 7.61}, {"member": "cell 1, site 154, O 125 (Ga4)", "note": "Its form leaves a lasting rearrangement of the film.", "r²SCAN": 3.25, "LAK": 3.19, "HSE06": 3.29}, {"note": "Its form lies over another that a wider search found at its site.", "r²SCAN": 5.66, "LAK": 5.32, "HSE06": 5.8}, {"note": "Its form leaves a lasting rearrangement of the film.", "r²SCAN": 5.32, "LAK": 4.9, "HSE06": 5.53}, {"member": "cell 2, site 115, O 79 (Ga2Zn)", "r²SCAN": 5.35, "LAK": 4.99, "HSE06": 5.53}, {"member": "cell 2, site 131, O 81 (Ga2Zn)", "note": "Its form leaves a lasting rearrangement of the film.", "r²SCAN": 6.03, "LAK": 5.63, "HSE06": 6.22}, {"note": "Its form leaves a lasting rearrangement of the film.", "r²SCAN": 3.65, "LAK": 3.54, "HSE06": 3.72}, {"note": "Its form lies over another that a wider search found at its site."}, {"member": "cell 3, site 162, O 161 (Ga3)", "r²SCAN": 4.78, "LAK": 4.57, "HSE06": 4.9}, {"member": "cell 3, site 92, O 112 (Ga3)", "note": "Its form leaves a lasting rearrangement of the film.", "r²SCAN": 5.28, "LAK": 4.85, "HSE06": 5.52}, {"member": "cell 4, site 130, O 76 (Ga3)", "note": "Its form lies over another that a wider search found at its site.", "r²SCAN": 5.25, "LAK": 4.95, "HSE06": 5.39}, {"note": "Its form leaves a lasting rearrangement of the film. Its form lies over another that a wider search found at its site.", "r²SCAN": 5.2, "LAK": 4.83, "HSE06": 5.45}, {"member": "cell 4, site 165, O 153 (Ga3)", "r²SCAN": 6.09, "LAK": 5.76, "HSE06": 6.27}, {"member": "cell 4, site 169, O 115 (Ga2Zn)", "r²SCAN": 4.93, "LAK": 4.67, "HSE06": 5.06}, {"member": "cell 5, site 133, O 97 (Ga3)", "r²SCAN": 6.0, "LAK": 5.57, "HSE06": 6.22}, {"note": "Its form leaves a lasting rearrangement of the film. Its form lies over another that a wider search found at its site.", "r²SCAN": 5.74, "LAK": 5.35, "HSE06": 5.96}, {"note": "Its form leaves a lasting rearrangement of the film.", "r²SCAN": 6.98, "LAK": 6.69, "HSE06": 7.12}, {"member": "cell 5, site 72, O 76 (Ga3)", "note": "Its form leaves a lasting rearrangement of the film.", "r²SCAN": 7.4, "LAK": 7.02, "HSE06": 7.54}, {"member": "cell 5, site 85, O 83 (Ga4)", "note": "Its form leaves a lasting rearrangement of the film.", "r²SCAN": 3.11, "LAK": 2.99, "HSE06": 3.17}, {"member": "cell 6, site 113, O 93 (Ga3)", "r²SCAN": 7.2, "LAK": 6.81, "HSE06": 7.37}, {"note": "Its form leaves a lasting rearrangement of the film."}, {"LAK": 6.0}, {"member": "cell 6, site 142, O 123 (Ga3Zn)", "note": "Its form leaves a lasting rearrangement of the film.", "r²SCAN": 2.42, "LAK": 2.3, "HSE06": 2.52}, {"member": "cell 7, site 167, O 168 (Ga2Zn)", "r²SCAN": 5.4, "LAK": 4.98, "HSE06": 5.61}, {"member": "cell 7, site 171, O 97 (Ga3)", "r²SCAN": 5.97, "LAK": 5.6, "HSE06": 6.17}, {"member": "cell 7, site 72, O 149 (Ga3)", "note": "Its form lies over another that a wider search found at its site.", "r²SCAN": 6.47, "LAK": 6.03, "HSE06": 6.71}, {"member": "cell 7, site 93, O 119 (Ga2)", "note": "Its form leaves a lasting rearrangement of the film.", "r²SCAN": 4.64, "LAK": 4.29, "HSE06": 4.85}, {"member": "cell 8, site 132, O 112 (Ga2Zn)", "r²SCAN": 6.43, "LAK": 5.97}, {"member": "cell 8, site 133, O 170 (Ga3)", "note": "Its form lies over another that a wider search found at its site.", "r²SCAN": 5.9, "LAK": 5.63, "HSE06": 6.06}, {"member": "cell 8, site 146, O 81 (Ga3Zn)", "note": "Its form leaves a lasting rearrangement of the film.", "r²SCAN": 2.62, "LAK": 2.6, "HSE06": 2.63}, {"member": "cell 8, site 161, O 165 (Ga3)", "note": "Its form leaves a lasting rearrangement of the film.", "r²SCAN": 6.55, "LAK": 6.11, "HSE06": 6.78}]}, {"quantity": "the size of ¹⁷O's C_Q at the most changed O within 4 Å at charge 0, in MHz", "methods_and_checks": ["Plane-wave PAW DFT in VASP 6.6.1, with the potentials In_d, Ga_d_GW, Zn, O and H, at 450 eV, in a periodic amorphous cell of about 72 metal atoms, made self-consistent at the one k-point (¼, ¼, ¼). Each run begins with a rough one in PBEsol, which in a charged cell gives a BRMIX warning, as it starts from neutral atoms. Every run is a single point at a structure that r²SCAN relaxed in our DFT code, in a cell that a learned potential had quenched. A defect's structure is a minimum from a search about one site. It needn't be the lowest there, nor its charge the stable one. The cell has one defect for about 100 O, and a uniform background cancels any charge. Its O are matched to the perfect film's by the least movement, which also names any vacant site, and a distance from the defect is from the nearest of that site and its H. r²SCAN and LAK are meta-GGAs, and HSE06 is a screened hybrid. A quadrupole coupling, as NMR sees it, is C_Q = eQV_zz/h, where V_zz is the largest principal value in size of the electric field gradient at the nucleus, with the atoms at rest and no spin. η is that tensor's asymmetry, from 0 to 1, and near 1 the sign of C_Q means little. Q is 2.85783 for ²H, −25.58 for ¹⁷O, 772 for ¹¹⁵In, 107 for ⁷¹Ga and 122 for ⁶⁷Zn, in mb (Pyykkö, Mol. Phys. 116, 1328, 2018), the last good to 8%. The cores are frozen, so their polarisation is left out. The atoms described are any H, any hydroxyl's O, the nearest metal to any H on metal and, where electrons are trapped, the nearby metal or pair of metals whose spheres gain most s electrons in r²SCAN. Beside an H, those must also match the metals that hold the electrons in our DFT code. If that leaves no O or no metal, the most changed one is added, which is that within 4 Å whose 1s level the defect moves most, up or down. In, Ga and Zn count as bonded to O within 2.65, 2.35 and 2.5 Å, and to H within 2.45, 2.2 and 2.25, and H to O within 1.3. Against PySCF's r²SCAN with all electrons in 11 small molecules, the gradients at In, Ga and Zn were on average 10 to 12% too small with the usual potentials, and 2 to 4% with semicore ones, which free the next s and p shells. With either they were about 4% too small at O, and 3% too large at H. In four cells of amorphous InGaZnO₄, semicore potentials raised In's by 10%, Ga's by 9% and Zn's by 4%. No value here is corrected for that. In five defects' cells with the usual potentials, a cutoff of 600 eV or four k-points moved an element's in r²SCAN by under 1% on average. No larger cell was tried, and no second code has repeated a film. Against seven measured couplings of Zn, Ga and O in crystalline oxides and hydroxides, r²SCAN's median miss was 20%, which misses our bar of 15%, LAK's 20% and HSE06's 18%. r²SCAN's were 20 to 26% too small at three Ga, 43% at the one Zn, and up to 17% too large at three O. With semicore potentials, which we tried afterwards, its median miss was 18%. We found none at In or H, or in a film."], "members": [{"member": "cell 1, site 122, O 158 (Ga2Zn)", "r²SCAN": 2.29, "LAK": 2.14, "HSE06": 2.46}, {"member": "cell 1, site 136, O 127 (Ga2)", "r²SCAN": 5.61, "LAK": 5.28, "HSE06": 5.77}, {"member": "cell 1, site 151, O 156 (GaZn2)", "r²SCAN": 4.98, "LAK": 4.69, "HSE06": 5.15}, {"member": "cell 1, site 154, O 123 (Ga2Zn)", "LAK": 5.5, "HSE06": 5.91}, {"r²SCAN": 5.24, "LAK": 4.81, "HSE06": 5.45}, {"member": "cell 2, site 115, O 79 (Ga2Zn)", "r²SCAN": 3.71, "LAK": 3.53, "HSE06": 3.87}, {"member": "cell 2, site 131, O 130 (Ga2Zn)", "r²SCAN": 5.02, "LAK": 4.75, "HSE06": 5.12}, {"r²SCAN": 5.43, "LAK": 5.21, "HSE06": 5.57}, {"r²SCAN": 5.81, "LAK": 5.44, "HSE06": 5.96}, {"r²SCAN": 4.91, "LAK": 4.66, "HSE06": 5.06}, {"member": "cell 3, site 162, O 122 (Ga2Zn2)", "r²SCAN": 2.72, "LAK": 2.58, "HSE06": 2.79}, {"r²SCAN": 6.0}, {"member": "cell 4, site 130, O 117 (Ga3)", "r²SCAN": 4.73, "LAK": 4.37, "HSE06": 4.93}, {"note": "Its form leaves a lasting rearrangement of the film.", "r²SCAN": 5.35, "LAK": 4.98, "HSE06": 5.56}, {"r²SCAN": 1.98, "LAK": 1.87, "HSE06": 2.02}, {"member": "cell 4, site 169, O 115 (Ga3Zn)", "r²SCAN": 2.44, "LAK": 2.36, "HSE06": 2.53}, {"member": "cell 5, site 133, O 123 (Ga2Zn)", "r²SCAN": 5.54, "LAK": 5.25, "HSE06": 5.74}, {"r²SCAN": 4.64, "LAK": 4.37, "HSE06": 4.87}, {"member": "cell 5, site 72, O 149 (Ga2Zn)", "r²SCAN": 5.04, "LAK": 4.73, "HSE06": 5.24}, {"note": "Its form leaves a lasting rearrangement of the film.", "r²SCAN": 3.92, "LAK": 3.78, "HSE06": 4.03}, {"member": "cell 6, site 113, O 79 (Ga2Zn)", "note": "Its form leaves a lasting rearrangement of the film.", "r²SCAN": 5.75, "LAK": 5.36, "HSE06": 5.96}, {"r²SCAN": 4.4, "LAK": 4.22, "HSE06": 4.51}, {"r²SCAN": 5.67, "LAK": 5.37, "HSE06": 5.82}, {"member": "cell 6, site 142, O 98 (Ga3)", "note": "Its form leaves a lasting rearrangement of the film.", "r²SCAN": 4.14, "LAK": 3.89, "HSE06": 4.29}, {"member": "cell 7, site 167, O 168 (Ga2Zn)", "r²SCAN": 5.16, "LAK": 4.77, "HSE06": 5.36}, {"member": "cell 7, site 171, O 96 (Ga3Zn)", "r²SCAN": 1.86, "LAK": 1.73, "HSE06": 1.99}, {"member": "cell 7, site 72, O 99 (Ga2Zn)", "r²SCAN": 5.43, "LAK": 5.09, "HSE06": 5.59}, {"member": "cell 7, site 93, O 113 (Ga2Zn)", "r²SCAN": 4.83, "LAK": 4.52, "HSE06": 4.96}, {"member": "cell 8, site 132, O 146 (Ga4)", "r²SCAN": 1.47, "LAK": 1.39, "HSE06": 1.51}, {"member": "cell 8, site 133, O 106 (Ga2Zn)", "note": "Its form leaves a lasting rearrangement of the film.", "r²SCAN": 4.36, "LAK": 3.99, "HSE06": 4.59}, {"member": "cell 8, site 146, O 79 (Ga3)", "r²SCAN": 5.05, "LAK": 4.83, "HSE06": 5.17}, {"member": "cell 8, site 161, O 137 (Ga3)", "r²SCAN": 5.65, "LAK": 5.14, "HSE06": 5.9}]}, {"quantity": "the size of ⁷¹Ga's C_Q at a metal that gains s electrons but holds little of the trapped ones at charge 0, in MHz", "methods_and_checks": ["Plane-wave PAW DFT in VASP 6.6.1, with the potentials In_d, Ga_d_GW, Zn, O and H, at 450 eV, in a periodic amorphous cell of about 72 metal atoms, made self-consistent at the one k-point (¼, ¼, ¼). Each run begins with a rough one in PBEsol, which in a charged cell gives a BRMIX warning, as it starts from neutral atoms. Every run is a single point at a structure that r²SCAN relaxed in our DFT code, in a cell that a learned potential had quenched. A defect's structure is a minimum from a search about one site. It needn't be the lowest there, nor its charge the stable one. The cell has one defect for about 100 O, and a uniform background cancels any charge. Its O are matched to the perfect film's by the least movement, which also names any vacant site, and a distance from the defect is from the nearest of that site and its H. r²SCAN and LAK are meta-GGAs, and HSE06 is a screened hybrid. A quadrupole coupling, as NMR sees it, is C_Q = eQV_zz/h, where V_zz is the largest principal value in size of the electric field gradient at the nucleus, with the atoms at rest and no spin. η is that tensor's asymmetry, from 0 to 1, and near 1 the sign of C_Q means little. Q is 2.85783 for ²H, −25.58 for ¹⁷O, 772 for ¹¹⁵In, 107 for ⁷¹Ga and 122 for ⁶⁷Zn, in mb (Pyykkö, Mol. Phys. 116, 1328, 2018), the last good to 8%. The cores are frozen, so their polarisation is left out. The atoms described are any H, any hydroxyl's O, the nearest metal to any H on metal and, where electrons are trapped, the nearby metal or pair of metals whose spheres gain most s electrons in r²SCAN. Beside an H, those must also match the metals that hold the electrons in our DFT code. If that leaves no O or no metal, the most changed one is added, which is that within 4 Å whose 1s level the defect moves most, up or down. In, Ga and Zn count as bonded to O within 2.65, 2.35 and 2.5 Å, and to H within 2.45, 2.2 and 2.25, and H to O within 1.3. Against PySCF's r²SCAN with all electrons in 11 small molecules, the gradients at In, Ga and Zn were on average 10 to 12% too small with the usual potentials, and 2 to 4% with semicore ones, which free the next s and p shells. With either they were about 4% too small at O, and 3% too large at H. In four cells of amorphous InGaZnO₄, semicore potentials raised In's by 10%, Ga's by 9% and Zn's by 4%. No value here is corrected for that. In five defects' cells with the usual potentials, a cutoff of 600 eV or four k-points moved an element's in r²SCAN by under 1% on average. No larger cell was tried, and no second code has repeated a film. Against seven measured couplings of Zn, Ga and O in crystalline oxides and hydroxides, r²SCAN's median miss was 20%, which misses our bar of 15%, LAK's 20% and HSE06's 18%. r²SCAN's were 20 to 26% too small at three Ga, 43% at the one Zn, and up to 17% too large at three O. With semicore potentials, which we tried afterwards, its median miss was 18%. We found none at In or H, or in a film."], "members": [{"member": "cell 1, site 151, Ga 29 (4 O)", "r²SCAN": 28.1, "LAK": 28.1, "HSE06": 28.8}, {"member": "cell 3, site 92, Ga 33 (4 O)"}]}, {"quantity": "the size of ⁶⁷Zn's C_Q at the most changed metal within 4 Å at charge +2, in MHz", "methods_and_checks": ["Plane-wave PAW DFT in VASP 6.6.1, with the potentials In_d, Ga_d_GW, Zn, O and H, at 450 eV, in a periodic amorphous cell of about 72 metal atoms, made self-consistent at the one k-point (¼, ¼, ¼). Each run begins with a rough one in PBEsol, which in a charged cell gives a BRMIX warning, as it starts from neutral atoms. Every run is a single point at a structure that r²SCAN relaxed in our DFT code, in a cell that a learned potential had quenched. A defect's structure is a minimum from a search about one site. It needn't be the lowest there, nor its charge the stable one. The cell has one defect for about 100 O, and a uniform background cancels any charge. Its O are matched to the perfect film's by the least movement, which also names any vacant site, and a distance from the defect is from the nearest of that site and its H. r²SCAN and LAK are meta-GGAs, and HSE06 is a screened hybrid. A quadrupole coupling, as NMR sees it, is C_Q = eQV_zz/h, where V_zz is the largest principal value in size of the electric field gradient at the nucleus, with the atoms at rest and no spin. η is that tensor's asymmetry, from 0 to 1, and near 1 the sign of C_Q means little. Q is 2.85783 for ²H, −25.58 for ¹⁷O, 772 for ¹¹⁵In, 107 for ⁷¹Ga and 122 for ⁶⁷Zn, in mb (Pyykkö, Mol. Phys. 116, 1328, 2018), the last good to 8%. The cores are frozen, so their polarisation is left out. The atoms described are any H, any hydroxyl's O, the nearest metal to any H on metal and, where electrons are trapped, the nearby metal or pair of metals whose spheres gain most s electrons in r²SCAN. Beside an H, those must also match the metals that hold the electrons in our DFT code. If that leaves no O or no metal, the most changed one is added, which is that within 4 Å whose 1s level the defect moves most, up or down. In, Ga and Zn count as bonded to O within 2.65, 2.35 and 2.5 Å, and to H within 2.45, 2.2 and 2.25, and H to O within 1.3. Against PySCF's r²SCAN with all electrons in 11 small molecules, the gradients at In, Ga and Zn were on average 10 to 12% too small with the usual potentials, and 2 to 4% with semicore ones, which free the next s and p shells. With either they were about 4% too small at O, and 3% too large at H. In four cells of amorphous InGaZnO₄, semicore potentials raised In's by 10%, Ga's by 9% and Zn's by 4%. No value here is corrected for that. In five defects' cells with the usual potentials, a cutoff of 600 eV or four k-points moved an element's in r²SCAN by under 1% on average. No larger cell was tried, and no second code has repeated a film. Against seven measured couplings of Zn, Ga and O in crystalline oxides and hydroxides, r²SCAN's median miss was 20%, which misses our bar of 15%, LAK's 20% and HSE06's 18%. r²SCAN's were 20 to 26% too small at three Ga, 43% at the one Zn, and up to 17% too large at three O. With semicore potentials, which we tried afterwards, its median miss was 18%. We found none at In or H, or in a film."], "members": [{"member": "cell 1, site 154, Zn 70 (4 O)", "note": "Its form leaves a lasting rearrangement of the film.", "r²SCAN": 41.9, "LAK": 42.9, "HSE06": 42.4}, {"note": "Its form leaves a lasting rearrangement of the film.", "r²SCAN": 26.3, "LAK": 26.6, "HSE06": 27.4}, {"member": "cell 4, site 165, Zn 67 (4 O)", "r²SCAN": 17.7, "LAK": 18.1, "HSE06": 18.1}, {"member": "cell 5, site 133, Zn 71 (4 O)", "r²SCAN": 17.4, "LAK": 17.8, "HSE06": 17.8}, {"note": "Its form leaves a lasting rearrangement of the film.", "r²SCAN": 18.0, "LAK": 18.4, "HSE06": 18.4}, {"member": "cell 7, site 171, Zn 65 (4 O)", "r²SCAN": 45.8, "LAK": 45.9, "HSE06": 48.1}, {"member": "cell 8, site 161, Zn 71 (3 O)", "note": "Its form leaves a lasting rearrangement of the film.", "r²SCAN": 42.0, "LAK": 42.8, "HSE06": 42.9}], "agreement": {"margin": 0.2, "all methods": {"on_each_member's_sign": {"agree": 7, "disagree": 0}, "on_each_pair's_order": {"agree": 20, "disagree": 0, "too_close_to_tell": 1}}, "LAK against r²SCAN": {"on_each_member's_sign": {"agree": 7, "disagree": 0}, "on_each_pair's_order": {"agree": 20, "disagree": 0, "too_close_to_tell": 1}, "mean_difference": 0.486, "mean_absolute_difference_as_percent_of_the_mean_size": 1.6, "mean_absolute_difference_in_changes_between_members_as_percent_of_their_mean_size": 2.3}, "HSE06 against r²SCAN": {"on_each_member's_sign": {"agree": 7, "disagree": 0}, "on_each_pair's_order": {"agree": 20, "disagree": 0, "too_close_to_tell": 1}, "mean_difference": 0.857, "mean_absolute_difference_as_percent_of_the_mean_size": 2.9, "mean_absolute_difference_in_changes_between_members_as_percent_of_their_mean_size": 4.8}}}, {"quantity": "the size of ⁶⁷Zn's C_Q at a metal with a share of the trapped electrons at charge 0, in MHz", "methods_and_checks": ["Plane-wave PAW DFT in VASP 6.6.1, with the potentials In_d, Ga_d_GW, Zn, O and H, at 450 eV, in a periodic amorphous cell of about 72 metal atoms, made self-consistent at the one k-point (¼, ¼, ¼). Each run begins with a rough one in PBEsol, which in a charged cell gives a BRMIX warning, as it starts from neutral atoms. Every run is a single point at a structure that r²SCAN relaxed in our DFT code, in a cell that a learned potential had quenched. A defect's structure is a minimum from a search about one site. It needn't be the lowest there, nor its charge the stable one. The cell has one defect for about 100 O, and a uniform background cancels any charge. Its O are matched to the perfect film's by the least movement, which also names any vacant site, and a distance from the defect is from the nearest of that site and its H. r²SCAN and LAK are meta-GGAs, and HSE06 is a screened hybrid. A quadrupole coupling, as NMR sees it, is C_Q = eQV_zz/h, where V_zz is the largest principal value in size of the electric field gradient at the nucleus, with the atoms at rest and no spin. η is that tensor's asymmetry, from 0 to 1, and near 1 the sign of C_Q means little. Q is 2.85783 for ²H, −25.58 for ¹⁷O, 772 for ¹¹⁵In, 107 for ⁷¹Ga and 122 for ⁶⁷Zn, in mb (Pyykkö, Mol. Phys. 116, 1328, 2018), the last good to 8%. The cores are frozen, so their polarisation is left out. The atoms described are any H, any hydroxyl's O, the nearest metal to any H on metal and, where electrons are trapped, the nearby metal or pair of metals whose spheres gain most s electrons in r²SCAN. Beside an H, those must also match the metals that hold the electrons in our DFT code. If that leaves no O or no metal, the most changed one is added, which is that within 4 Å whose 1s level the defect moves most, up or down. In, Ga and Zn count as bonded to O within 2.65, 2.35 and 2.5 Å, and to H within 2.45, 2.2 and 2.25, and H to O within 1.3. Against PySCF's r²SCAN with all electrons in 11 small molecules, the gradients at In, Ga and Zn were on average 10 to 12% too small with the usual potentials, and 2 to 4% with semicore ones, which free the next s and p shells. With either they were about 4% too small at O, and 3% too large at H. In four cells of amorphous InGaZnO₄, semicore potentials raised In's by 10%, Ga's by 9% and Zn's by 4%. No value here is corrected for that. In five defects' cells with the usual potentials, a cutoff of 600 eV or four k-points moved an element's in r²SCAN by under 1% on average. No larger cell was tried, and no second code has repeated a film. Against seven measured couplings of Zn, Ga and O in crystalline oxides and hydroxides, r²SCAN's median miss was 20%, which misses our bar of 15%, LAK's 20% and HSE06's 18%. r²SCAN's were 20 to 26% too small at three Ga, 43% at the one Zn, and up to 17% too large at three O. With semicore potentials, which we tried afterwards, its median miss was 18%. We found none at In or H, or in a film."], "members": [{"r²SCAN": 12.8, "LAK": 13.8, "HSE06": 13.7}, {"member": "cell 8, site 146, Zn 67 (3 O)", "HSE06": 18.0}]}]}